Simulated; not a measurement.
{"formula": "YRhGe3", "space_group": "P2/m", "property": "electric field gradients and quadrupole couplings", "method": {"name": "r²SCAN", "program": "dft", "known_error": "In our tests on 74 crystals, 83 quadrupole couplings of various elements lay typically 10% from the measured ones, and within 25% four times in five, though small ones can be far off."}, "notes": ["The gradients are for atoms at rest. Vzz is the tensor's principal value of largest size. A coupling is the size of eQVzz/h, for the isotope's tabulated quadrupole moment Q (Stone, IAEA, INDC(NDS)-0833, 2021). A site's number counts its element's sites in the structure's order."], "caution": "Some of these results are doubtful; see the notes after them.", "values": {"sites": {"Y": {"Vzz_1e21_V_per_m2": 2.9, "asymmetry": 0.3}, "Rh": {"Vzz_1e21_V_per_m2": -5.01, "asymmetry": 0.26}, "Ge1": {"Vzz_1e21_V_per_m2": 14.6, "asymmetry": 0.19, "Vzz_axis": "along a", "isotope": "73Ge", "quadrupole_coupling_size_MHz": 69.2, "highest_NQR_line_MHz": 11.5}, "Ge2": {"Vzz_1e21_V_per_m2": 13.7, "asymmetry": 0.11, "Vzz_axis": "along b", "isotope": "73Ge", "quadrupole_coupling_size_MHz": 65.2, "highest_NQR_line_MHz": 10.8}, "Ge3": {"Vzz_1e21_V_per_m2": 9.24, "asymmetry": 0.5, "Vzz_axis": "along a", "isotope": "73Ge", "quadrupole_coupling_size_MHz": 43.8, "highest_NQR_line_MHz": 7.15}}}, "structure": {"cell": {"a": 4.187, "b": 4.141, "c": 11.319, "beta": 100.54}, "sites": [["Y", "2m", 0.1697, 0, 0.3381], ["Rh", "2n", 0.3927, 0.5, 0.7777], ["Ge", "2m", 0.4349, 0, 0.8903], ["Ge", "2n", 0.0542, 0.5, 0.1107], ["Ge", "2n", 0.2822, 0.5, 0.5641]], "relaxed_in": "r²SCAN", "starting_structure": "a calculated one from the Alexandria database"}, "ground_state": {"method": "r²SCAN", "program": "dft", "energy_above_hull_meV_per_atom": 59, "magnetic_order": "none"}, "notes_on_the_results": {"notes": ["By Löwdin's projections, Ge1's p orbital along the axis of Vzz holds 0.80 electrons, and the two across it 0.94 each on average; Ge2's p orbital along the axis of Vzz holds 0.81 electrons, and the two across it 0.95 each on average; Ge3's p orbital along the axis of Vzz holds 0.87 electrons, and the two across it 1.07 each on average. These counts move charge from anions to cations, so they compare only between sites with like neighbours, and to about 0.03 electron. In our tests an imbalance of under 0.2 electron followed the gradient poorly.", "At Y and Rh, a coarser mesh of k-points may change the gradient by up to a quarter, or by 0.04 × 10²¹ V/m² where it is small.", "The remaining notes are on the crystal's structure and ground state.", "The crystal's structure is within 0.1 Å of space group Cmmm."]}, "run_times": {"this_property": ["r²SCAN single point with electric field gradients, 2 runs (10 atoms): 46 s (1,040 k-points) and 53 s (2,112 k-points) on 16 vCPUs (Intel Xeon).", "r²SCAN single point (10 atoms, 480 k-points): 29 s on 16 vCPUs (Intel Xeon).", "Together these used 34 vCPU-minutes."]}}